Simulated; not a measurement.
{"formula": "KNaCd3O4", "space_group": "Cm", "property": "effective masses", "method": {"name": "r²SCAN without spin–orbit coupling or phonons, as the bare bands' conductivity masses, averaged over each edge's carriers at 300 K", "program": "The DFT code and BoltzTraP2 26.3.1"}, "notes": ["A carrier's mass is the harmonic mean over directions.", "The distance to the next band is the least at one k-point, among the states within 0.1 eV of the edge.", "The remaining notes are on the crystal's structure and ground state.", "The gap of an oxide of Zn, Cd, In or tetravalent Sn in r²SCAN is often half the real one."], "caution": "Some of these results are doubtful; see the notes after them.", "values": {"electron_mass_mₑ": 0.26, "electron_masses_by_direction_mₑ": {"along b": 0.23, "at 20° from the normal to the ab plane": 0.24, "at 20° from a": 0.34}, "electron_density_of_states_mass_mₑ": 0.25, "effective_density_of_conduction_states_at_300_K_per_cm3": 3.2e+18, "conduction_bottom_at": "Γ", "distance_to_the_next_conduction_band_eV": 3.77, "hole_mass_mₑ": 2.4, "hole_masses_by_direction_mₑ": {"along b": 0.89, "at 21° from [101]": 12, "at 3° from [10−1]": 18}, "hole_density_of_states_mass_mₑ": 3.8, "effective_density_of_valence_states_at_300_K_per_cm3": 1.9e+20, "valence_top_at": "Γ", "distance_to_the_next_valence_band_eV": 0.1}, "structure": {"cell": {"a": 12.471, "b": 3.63, "c": 9.003, "beta": 132.45}, "sites": [["K", "2a", 0, 0, 0], ["Na", "2a", 0.1897, 0, 0.8315], ["Cd", "2a", 0.3976, 0, 0.5898], ["Cd", "2a", 0.6371, 0, 0.4558], ["Cd", "2a", 0.8221, 0, 0.186], ["O", "2a", 0.2391, 0, 0.6358], ["O", "2a", 0.4168, 0, 0.1686], ["O", "2a", 0.6056, 0, 0.8822], ["O", "2a", 0.7958, 0, 0.3999]], "relaxed_in": "r²SCAN", "starting_structure": "a calculated one, made by putting other elements into a structure from the Materials Project or the Crystallography Open Database and relaxing it with the learned potential PET-OMat"}, "ground_state": {"method": "r²SCAN", "program": "dft", "energy_above_hull_meV_per_atom": 19, "magnetic_order": "none"}, "notes_on_the_results": {"notes": ["The gap of these bands, 0.83 eV, is well under HSE06's with spin–orbit coupling, 1.73, so a light band's mass is probably too light."], "on_the_method": {"known_error": "These bands' gap is far from HSE06's, which our tests don't cover, and a light band's mass can then be off by a factor of two or more."}}, "run_times": {"this_property": ["r²SCAN single point with band energies (9 atoms, 160 k-points, bands at 104 k-points): 15 s on 4 vCPUs (AMD EPYC).", "r²SCAN single point with band energies, 4 runs (9 atoms, 160 k-points): from 10 s to 15 s (both of those: bands at 320 k-points) on 16 vCPUs, summing to 52 s.", "BoltzTraP2, band interpolation and Boltzmann transport (9 atoms, 5 bands, 568 irreducible k-points): 9 s on 4 vCPUs (Intel Xeon).", "Together these used 15 vCPU-minutes."]}}